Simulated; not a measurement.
{"formula": "LaZr2Co9", "space_group": "R-3m", "property": "relaxed structure and formation energy", "method": {"name": "r²SCAN", "program": "dft", "known_error": "On magnetic metals in our tests, it missed measured formation enthalpies by 0.08 eV per atom and volumes by 2% on average. Its competing phases and elements may have used any of our builds. Put on one zero, their energies agreed within 0.13 meV per atom in nine of ten, but about one magnetic run in fifty ended in another state."}, "notes": ["A learned potential took the relaxation's first steps, and DFT finished it. No distortion of lower symmetry was looked for, except any that an order of spins or orbitals brings, so the crystal may be unstable against one.", "The hull is built from a list of measured and predicted phases of these elements, in the same method. Most of those were relaxed by a learned potential and then loosely by DFT, which in a few left the potential's cell as it was.", "In our tests the cohesive energies of 22 transition metals missed by 0.4 eV per atom on average, and a compound carries its elements' errors in proportion.", "The states at the Fermi level are averaged over about 0.1 eV.", "A label such as Co1 counts that element's sites, in the structure's order.", "Our list of phases has no other structure of this formula, so none was compared.", "r²SCAN puts the magnetic metals Cr, Fe and Co too low in energy beside many of their compounds, so one that has been made can seem unstable, most of all where that element is among its competing phases. In our tests, the formation energies of CoSb, Co₂P, Zr₂Co, HfCo₂, FeGe, FeSi and Cr₃Si lay about 0.1 to 0.2 eV per atom above measured ones, but those of Pt's alloys with Cr or Fe (CrPt₃, FePt, FePt₃ and Fe₃Pt) lay about as far below.", "r²SCAN can give a metal moments that are too large, or that the real one lacks, and can choose the wrong order."], "values": {"formation_energy_eV_per_atom": -0.081, "energy_above_hull_meV_per_atom": 88, "cohesive_energy_eV_per_atom": 4.9, "band_gap_eV": 0.0, "states_at_fermi_level_per_eV_per_atom": 0.94, "unenhanced_sommerfeld_coefficient_mJ_per_K2_per_mol_of_atoms": 2.21, "density_g_per_cm3": 8.31, "volume_Å3_per_atom": 14.19, "magnetic_order": "ferromagnetic", "kind_of_order_is_decided_in_this_method": true, "net_moment_μB_per_formula_unit": 11.72, "dimensions_of_bonding": 3, "is_polar": false, "nearest_neighbours_Å": {"Co–Co": 2.39, "Zr–Co": 2.83, "La–Co": 2.89}, "neighbours": {"La": "18 Co (6 at 2.89 and 12 at 3.22 Å) and 2 Zr at 3.36 Å", "Zr": "12 Co (6 at 2.83, 3 at 2.88 and 3 at 2.94 Å), 3 Zr at 3.11 Å and 1 La at 3.36 Å", "Co1": "6 Co at 2.39 Å and 6 Zr at 2.94 Å [icosahedron]", "Co2": "9 Co (3 at 2.39, 3 at 2.58 and 3 at 2.89 Å) and 3 La at 2.89 Å", "Co3": "7 Co (2 at 2.39, 4 at 2.50 and 1 at 2.58 Å), 3 Zr (2 at 2.83 and 1 at 2.88 Å) and 2 La at 3.22 Å [icosahedron]"}, "lowest_mixture_of_other_formulas": [{"formula": "Zr6Co23", "space_group": "Fm-3m", "share_of_atoms": 0.806, "formation_energy_eV_per_atom": -0.195, "structure_is_from": "the Materials Project"}, {"formula": "LaCo", "space_group": "P6_3/mmc", "share_of_atoms": 0.139, "formation_energy_eV_per_atom": -0.07, "structure_is_from": "our own calculations"}, {"formula": "LaCo3", "space_group": "R-3m", "share_of_atoms": 0.056, "formation_energy_eV_per_atom": -0.036, "structure_is_from": "Alexandria"}], "energy_above_that_mixture_meV_per_atom": 88}, "structure": {"cell": {"a": 4.996, "c": 23.624}, "sites": [["La", "3a", 0, 0, 0], ["Zr", "6c", 0, 0, 0.142], ["Co", "3b", 0, 0, 0.5], ["Co", "6c", 0, 0, 0.3284], ["Co", "18h", 0.1666, 0.8334, 0.2475]], "relaxed_in": "r²SCAN", "before_relaxation": {"source": "a calculated one from the Alexandria database", "space_group": "R-3m", "cell": {"a": 4.942, "c": 23.955}, "sites": [["La", "3a", 0, 0, 0], ["Zr", "6c", 0, 0, 0.1404], ["Co", "3b", 0, 0, 0.5], ["Co", "6c", 0, 0, 0.3359], ["Co", "18h", 0.1633, 0.8367, 0.2478]]}}, "notes_on_the_results": {"notes": ["The formation energy is relative to double hcp La, ω-Zr (lower in r²SCAN than its usual form) and ferromagnetic fcc Co (lower in r²SCAN than its usual form)."]}, "run_times": {"relaxation_and_ground_state": ["The learned potential PET-OMat, first guess at the structure, which DFT may not use (12 atoms): 10 s on 4 vCPUs (AMD EPYC).", "r²SCAN single point, 3 runs (12 atoms, spin-polarised): from 45 s (64 k-points) to 59 s (256 k-points, light settings) on 4 vCPUs (AMD EPYC), summing to 2.6 min.", "r²SCAN relaxation, 7 runs (spin-polarised): from 14 s (12 atoms, 256 k-points, 3 steps) to 54 s (12 atoms, 256 k-points, 12 steps) on 16 vCPUs (AMD EPYC), summing to 4.0 min.", "r²SCAN single point, 8 runs (12 atoms): from 12 s (256 k-points, light settings) to 2.0 min (256 k-points, spin-polarised, light settings) on 4 vCPUs (AMD EPYC), summing to 5.4 min.", "r²SCAN single point, 10 runs (spin-polarised): from 12 s (12 atoms, 500 k-points) to 39 s (24 atoms, 338 k-points) on 16 vCPUs (AMD EPYC), summing to 3.8 min.", "r²SCAN single point with band energies (12 atoms, 500 k-points, bands at 150 k-points, spin-polarised): 26 s on 16 vCPUs (AMD EPYC).", "Together these used 2.7 vCPU-hours."]}}